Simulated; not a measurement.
{"formula": "YGe", "space_group": "Cmcm", "property": "dilute substitutional solute", "of": {"solute": "Ga"}, "method": {"name": "r²SCAN supercell, relaxed in a fixed cell and corrected for its strain", "program": "dft", "known_error": "In pure non-magnetic metals, plain r²SCAN missed 22 measured heats of solution by 0.13 eV on average and up to 0.5, 32 changes of volume by 0.6 Å³ and up to 3.8, with transition metals' the worst, and 18 bindings with a vacancy by 0.07 eV and up to 0.2, and all three heats at saturation were 0.3 to 0.7 eV too high; no compound was checked."}, "notes": ["One atom of Ga took the place of one of Ge or Y in a supercell of 48 atoms that repeats every 10.7 Å, and the atoms were relaxed in the fixed cell. Each of two unlike sites was calculated."], "structure": {"cell": {"a": 4.286, "b": 10.729, "c": 3.955}, "sites": [["Y", "4c", 0, 0.1384, 0.25], ["Ge", "4c", 0, 0.4152, 0.25]], "relaxed_in": "r²SCAN", "starting_structure": "a calculated one from the Materials Project"}, "values": {"replaces": "Ge", "heat_of_solution_from_its_element_eV": -0.54, "chemical_potential_of_the_replaced_atom_for_that_heat_from_its_element_eV": -0.73, "heat_of_solution_at_saturation_eV": 0.01, "change_of_volume_Å3_per_solute_atom": 1.8}, "ground_state": {"method": "r²SCAN", "program": "dft", "energy_above_hull_meV_per_atom": 0, "magnetic_order": "none"}, "notes_on_the_results": {"notes": ["Its heat of solution on Ge is −0.54 eV, counted from α-Ga (space group Cmce), so dissolving it gives off heat. That is for the growth of the host that favours the solute most, with a chemical potential, counted from the element at 0 K, of −0.73 eV for Ge, in equilibrium with solid Y₄Ge₃ (structure by analogy). The heat would be 1.43 eV on Y, in the growth that favours each. So those differences needn't be site preferences. The Ga prefers the site of Ge to that of Y by 2.48 eV where the host is grown poorest in Ge, and the site of Ge to that of Y by 1.46 eV where it is poorest in Y. At saturation the heat on Ge is 0.01 eV, with chemical potentials, counted from the elements at 0 K, of −0.55 eV for Ga and −0.73 eV for Ge, in equilibrium with solid YGa₂ from the Materials Project and solid Y₄Ge₃ (structure by analogy). That heat depends on how stable solid Y₄Ge₃ really is, for which only a predicted structure was used. With little or no cost even then, it may dissolve far beyond the dilute limit, or form a compound that isn't listed.", "With the Ga on Ge, relaxing moves the nearest atoms: 2 Ge by 0.05 Å inwards; 7 Y by 0.01 Å outwards on average. The Ga ends 0.05 Å off the site, and as nearest neighbours has 2 Ge at 2.60 Å and 7 Y at 2.99 to 3.20 Å. By the cell's stress and the host's bulk modulus, each atom of Ga would swell the crystal by 1.8 Å³, or 8% of a mean atom's volume. This state has no moments, and no run started with one on the solute.", "On Y the Ga would change the volume by −0.7 Å³, and has 7 Ge at 3.00 to 3.36 Å and 2 Y at 3.54 Å.", "No site between the atoms was calculated. Each cell was relaxed again after the Ga had been pushed 0.3 Å off its place, so that no symmetry could hold it. That gained no more than 0.02 eV. A lower form may still have been missed. Zero-point motion and the entropy of vibrations are left out."]}, "run_times": {"this_property": ["Choice of a supercell: 3 s on 16 vCPUs (Intel Xeon).", "r²SCAN single point, 3 runs (4 atoms, 1,728 k-points): 14 to 15 s each on 4 vCPUs (AMD EPYC), summing to 44 s.", "r²SCAN single point, 2 runs (48 atoms, 144 k-points): 2.1 to 2.2 min each on 16 vCPUs (AMD EPYC).", "r²SCAN relaxation in a fixed cell, 6 runs (48 atoms, 16 k-points): from 25 s (4 steps) to 75 s (6 steps) on 16 vCPUs (AMD EPYC), summing to 4.5 min.", "Together these used 2.4 vCPU-hours.", "Its runs, timed or not, include those on the perfect crystal, but not any shared ones behind its elements' energies and its competing phases."]}}